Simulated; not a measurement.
{"formula": "NiPt5Zn6", "space_group": "P2/m", "property": "Bader charges", "method": {"name": "r²SCAN, with Bader's analysis of the density", "program": "our DFT code", "known_error": "In our tests on over 100 crystals, our DFT code's and VASP's mean charges of an element differed by 0.01 e in the median, and by about 0.3 e at most, in perchlorates, where our DFT code's match a calculation with all the electrons."}, "notes": ["Sites are numbered by element in the order of the structure's list, and are given only where an element's atoms differ by 0.05 e or more.", "A Bader charge is not an oxidation state: in a salt it's usually smaller, and in an alloy it also counts how the atoms share the space.", "Our own script averages the atoms' charges, and gives any maximum of the density on a bond between two like atoms of a non-metal or metalloid to those atoms.", "Electrons between the atoms, as in an electride, count as an atom's unless the density has a maximum there.", "The values leave out spin–orbit coupling."], "values": {"mean_charges_e": {"Ni": -0.01, "Pt": -0.73, "Zn": 0.61}, "charges_of_unlike_sites_e": {"Pt1": -0.8, "Pt2": -0.76, "Pt3": -0.65}, "mean_basin_volumes_Å3": {"Ni": 12.2, "Pt": 18.3, "Zn": 10.3}}, "structure": {"cell": {"a": 4.456, "b": 5.663, "c": 6.619, "beta": 98.04}, "sites": [["Ni", "1a", 0, 0, 0], ["Pt", "1b", 0, 0.5, 0], ["Pt", "2m", 0.3231, 0, 0.6719], ["Pt", "2n", 0.327, 0.5, 0.6653], ["Zn", "2j", 0.5, 0.2446, 0], ["Zn", "4o", 0.1722, 0.2459, 0.3276]], "relaxed_in": "r²SCAN", "starting_structure": "a calculated one from the Alexandria database"}, "ground_state": {"method": "r²SCAN", "program": "our DFT code", "energy_above_hull_meV_per_atom": 8, "magnetic_order": "none"}, "run_times": {"this_property": ["Our DFT code, r²SCAN single point with Bader charges (12 atoms, 528 k-points): 27 s on 16 vCPUs (AMD EPYC)."]}}